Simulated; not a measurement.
{"formula": "Y2Cu3Zn2", "space_group": "C2/m", "property": "Bader charges", "method": {"name": "r²SCAN, with Bader's analysis of the density", "program": "our DFT code", "known_error": "In our tests on over 100 crystals, our DFT code's and VASP's mean charges of an element differed by 0.01 e in the median, and by about 0.3 e at most, in perchlorates, where our DFT code's match a calculation with all the electrons."}, "notes": ["Sites are numbered by element in the order of the structure's list, and are given only where an element's atoms differ by 0.05 e or more.", "A Bader charge is not an oxidation state: in a salt it's usually smaller, and in an alloy it also counts how the atoms share the space.", "Our own script averages the atoms' charges, and gives any maximum of the density on a bond between two like atoms of a non-metal or metalloid to those atoms.", "Electrons between the atoms, as in an electride, count as an atom's unless the density has a maximum there."], "values": {"mean_charges_e": {"Y": 1.6, "Cu": -0.63, "Zn": -0.65}, "charges_of_unlike_sites_e": {"Cu1": -0.54, "Cu2": -0.67}, "mean_basin_volumes_Å3": {"Y": 16.1, "Cu": 17.6, "Zn": 19.0}}, "structure": {"cell": {"a": 9.973, "b": 4.094, "c": 6.468, "beta": 111.34}, "sites": [["Y", "4i", 0.3603, 0, 0.2376], ["Cu", "2a", 0, 0, 0], ["Cu", "4i", 0.1046, 0, 0.4207], ["Zn", "4i", 0.3491, 0, 0.7626]], "relaxed_in": "r²SCAN", "starting_structure": "a calculated one from the Alexandria database"}, "ground_state": {"method": "r²SCAN", "program": "our DFT code", "energy_above_hull_meV_per_atom": 60, "magnetic_order": "none"}, "run_times": {"this_property": ["Our DFT code, r²SCAN single point with Bader charges (7 atoms, 784 k-points): 17 s on 16 vCPUs (AMD EPYC)."]}}